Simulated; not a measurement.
{"formula": "Hg4BeSe5", "space_group": "I-4", "property": "orbital make-up of the electronic states", "method": {"name": "r²SCAN+rVV10, with Löwdin's projections of the states", "program": "our DFT code", "known_error": "In our tests on 61 crystals, our DFT code and VASP agreed within 0.05 eV on a centre and 1 point on a share nine times in ten, but another choice of orbitals often changes a share by 10 to 60% of itself, and typically moves a centre by 0.1 eV, or by 0.3 for an early metal's d and 0.7 for a metal's p."}, "notes": ["Our DFT code projects the states on free atoms' orbitals, made orthogonal by Löwdin's method, and our own script averages over energy, so counts and shares are approximate.", "A shell's centre is the mean energy of the middle 80% of its filled states, over all its element's atoms, and its marks are the means around their 10% and 90% points. Its count includes its share of the bonds, so a formally empty shell has one too.", "Energies are from the valence-band top, and states are counted down to −17 eV. A shell may have gaps between its marks, so its centre is a mean and needn't be a level. Weight in a distant band can pull a mark far out, and the centre too.", "The shares of the highest filled and the lowest empty state are means over any states that are degenerate with them. Those within 0.3 eV can differ, since a flatter band nearby can outweigh that state.", "These states are calculated without spin–orbit coupling, which would split Hg 5d and Se 4p, and could mix or swap the make-up of the band edges.", "The remaining notes are on the crystal's structure and ground state.", "With spin–orbit coupling a gap in r²SCAN+rVV10 is usually too narrow, so it needn't be nearer the real one than the gap without."], "caution": "Some of these results are doubtful; see the notes after them.", "structure": {"cell": {"a": 9.333, "c": 5.963}, "sites": [["Hg", "8g", 0.1007, 0.2872, 0.4986], ["Be", "2a", 0, 0, 0], ["Se", "2c", 0, 0.5, 0.25], ["Se", "8g", 0.0845, 0.8201, 0.7891]], "relaxed_in": "r²SCAN+rVV10", "starting_structure": "a calculated one, made by putting other elements into a structure from the Materials Project or the Crystallography Open Database and relaxing it with the learned potential PET-OMat"}, "values": {"filled_shells": {"Hg 5d": {"electrons_per_atom": 10.0, "centre_eV": -6.6, "lower_mark_eV": -7.0, "upper_mark_eV": -5.3}, "Se 4p": {"electrons_per_atom": 4.8, "centre_eV": -2.6, "lower_mark_eV": -6.1, "upper_mark_eV": -0.7}}, "shares_within_0.3_eV_of_the_valence_band_top_percent": {"Se 4p": 87, "Hg 5d": 10, "the rest": 3}, "shares_within_0.3_eV_of_the_conduction_band_bottom_percent": {"Se 4p": 23, "Hg 5d": 1, "the rest": 76}, "shares_of_the_highest_filled_state_percent": {"Se 4p": 88, "Hg 5d": 11, "the rest": 2}, "shares_of_the_lowest_empty_state_percent": {"Se 4p": 9, "the rest": 91}}, "ground_state": {"method": "r²SCAN+rVV10", "program": "our DFT code", "energy_above_hull_meV_per_atom": 34, "magnetic_order": "none"}, "notes_on_the_results": {"notes": ["At the conduction-band bottom the band is so light that few k-points lie near it, so the shares within 0.3 eV of it may be off by 10 points.", "The rest of the states lies in shells that aren't named, such as most elements' outer s, or in no orbital, as between the atoms. At the conduction-band bottom it is so large that the named shells are a poor description. Most metals' empty p shells aren't projected on, so their neighbours' counts and shares take in part of that weight.", "The remaining notes are on the crystal's structure and ground state.", "In r²SCAN+rVV10, a gap as narrow as this crystal's is often half the real one, or less."]}, "run_times": {"this_property": ["Our DFT code, r²SCAN+rVV10 single point with density of states (10 atoms, 6×6×6 k-mesh, 11×11×11 k-mesh for the density of states): 52 s on 16 vCPUs (AMD EPYC)."]}}